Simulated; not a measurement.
{"formula": "La5RuIn2", "space_group": "Pbam", "property": "Bader charges", "method": {"name": "r²SCAN, with Bader's analysis of the density", "program": "our DFT code", "known_error": "In our tests on over 100 crystals, our DFT code's and VASP's mean charges of an element differed by 0.01 e in the median, and by about 0.3 e at most, in perchlorates, where our DFT code's match a calculation with all the electrons."}, "notes": ["Sites are numbered by element in the order of the structure's list, and are given only where an element's atoms differ by 0.05 e or more.", "A Bader charge is not an oxidation state: in a salt it's usually smaller, and in an alloy it also counts how the atoms share the space.", "Our own script averages the atoms' charges, and gives any maximum of the density on a bond between two like atoms of a non-metal or metalloid to those atoms.", "Electrons between the atoms, as in an electride, count as an atom's unless the density has a maximum there."], "values": {"mean_charges_e": {"La": 1.09, "Ru": -2.02, "In": -1.72}, "charges_of_unlike_sites_e": {"La1": 1.0, "La2": 1.16, "La3": 1.07}, "mean_basin_volumes_Å3": {"La": 27.8, "Ru": 34.8, "In": 41.4}}, "structure": {"cell": {"a": 8.254, "b": 12.639, "c": 4.919}, "sites": [["La", "2a", 0, 0, 0], ["La", "4g", 0.1324, 0.3044, 0], ["La", "4h", 0.185, 0.5698, 0.5], ["Ru", "2c", 0, 0.5, 0], ["In", "4h", 0.0764, 0.8315, 0.5]], "relaxed_in": "r²SCAN", "starting_structure": "a calculated one from the Alexandria database"}, "ground_state": {"method": "r²SCAN", "program": "our DFT code", "energy_above_hull_meV_per_atom": 22, "magnetic_order": "none"}, "run_times": {"this_property": ["Our DFT code, r²SCAN single point with Bader charges (16 atoms, 180 k-points): 30 s on 16 vCPUs (AMD EPYC)."]}}